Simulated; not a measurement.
{"formula": "K3Co2F7", "space_group": "C2", "property": "band gap", "method": {"name": "HSE06, without phonons or spin–orbit coupling", "program": "dft", "known_error": "In our tests on 44 magnetic insulators of 3d metals, HSE06 missed the measured gap, mostly an edge of absorption, by 0.7 eV on average, and was usually too wide."}, "notes": ["Whether the gap is direct is judged in the zone of the magnetic cell, which is twice as large as the crystal's primitive cell and folds its bands.", "Excitations within a partly filled d shell can absorb light far below this gap.", "The remaining notes are on the crystal's structure and ground state.", "r²SCAN+U can choose the wrong magnetic order, or give one to a crystal that really has none.", "With a U, an order of the d orbitals can distort a crystal far more than it really does."], "values": {"band_gap_eV": 5.1, "gap_type": "direct", "least_direct_gap_eV": 5.1, "sizes_of_the_largest_moments_within_atomic_spheres_μB": {"Co": 2.63}}, "structure": {"cell": {"a": 21.519, "b": 4.065, "c": 4.065, "beta": 100.87}, "sites": [["K", "2a", 0, 0, 0], ["K", "4c", 0.1844, 0.0068, 0.1819], ["Co", "4c", 0.0967, 0.5039, 0.5972], ["F", "2b", 0, 0.5075, 0.5], ["F", "4c", 0.0951, 0.0037, 0.5958], ["F", "4c", 0.0951, 0.5034, 0.096], ["F", "4c", 0.1923, 0.5004, 0.6957]], "relaxed_in": "r²SCAN+U (U = 2.3 eV on Co)", "starting_structure": "a calculated one from the Materials Project"}, "ground_state": {"method": "r²SCAN+U", "program": "dft", "energy_above_hull_meV_per_atom": 0, "band_gap_eV": 3.91, "magnetic_order": "antiferromagnetic"}, "notes_on_the_results": {"notes": ["The remaining notes are on the crystal's structure and ground state.", "The crystal's structure is within 0.1 Å of space group I4/mmm.", "The crystal's relaxation began in space group I4/mmm with 12 atoms in the primitive cell, and didn't keep that symmetry."]}, "run_times": {"this_property": ["HSE06 single point with band energies (24 atoms, 24 k-points, bands at 5 k-points, spin-polarised): 2.1 min on 16 vCPUs (AMD EPYC)."]}}